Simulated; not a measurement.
{"formula": "MnInHfS3", "space_group": "Cmcm", "property": "band gap", "method": {"name": "HSE06, without phonons or spin–orbit coupling", "program": "dft", "known_error": "In our tests HSE06 left no gap in two magnets that are measured to have one of about 1 eV or more."}, "notes": ["The calculation keeps the crystal's symmetry, so it could miss a gap that needs orbitals or charges to order, or atoms to pair.", "The remaining notes are on the crystal's structure and ground state.", "Without a U, r²SCAN can turn an insulating sulfide or selenide with moments into a metal, as r²SCAN did GaV₄S₈ in our tests, though most such metals had no gap in HSE06 either.", "r²SCAN can give a metal moments that are too large, or that the real one lacks, and can choose the wrong order."], "caution": "The crystal's structure or ground state is in some doubt; see the notes after the results.", "values": {"band_gap_eV": 0.0}, "structure": {"cell": {"a": 3.637, "b": 13.741, "c": 10.045}, "sites": [["Mn", "4c", 0, 0.4069, 0.25], ["In", "4c", 0, 0.7282, 0.25], ["Hf", "4a", 0, 0, 0], ["S", "4c", 0, 0.0295, 0.25], ["S", "8f", 0, 0.37, 0.0189]], "relaxed_in": "r²SCAN", "starting_structure": "a calculated one from the Open Quantum Materials Database"}, "ground_state": {"method": "r²SCAN", "program": "dft", "energy_above_hull_meV_per_atom": 121, "band_gap_eV": 0.0, "band_gap_with_spin_orbit_eV": 0.0, "magnetic_order": "antiferromagnetic"}, "notes_on_the_results": {"notes": ["The remaining notes are on the crystal's structure and ground state.", "The crystal's relaxation moved far from the starting structure."]}, "run_times": {"this_property": ["HSE06 single point with band energies, 2 runs (24 atoms, 32 k-points, bands at 8 k-points, spin-polarised): 87 s to 1.8 min each on 32 vCPUs (AMD EPYC).", "PBEsol+U single point, 2 runs (24 atoms, 6 k-points, spin-polarised): 10 to 12 s each on 4 vCPUs (AMD EPYC).", "PBEsol+U search for the lowest filling of the orbitals (24 atoms, 6 k-points, spin-polarised, light settings): 19 s on 4 vCPUs (AMD EPYC).", "Together these used 1.8 vCPU-hours."]}}